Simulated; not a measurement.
{"formula": "CdC12N2H10Br2", "space_group": "P-1", "property": "spin–orbit splittings at the band edges", "method": {"name": "r²SCAN with spin–orbit coupling", "program": "dft", "known_error": "In our tests on 11 semiconductors with no atom heavier than tellurium, r²SCAN's split-off energies were typically 5% under the measured ones (in Carrier and Wei, arXiv:cond-mat/0403409), while its gaps are usually too narrow, and its spin splittings have had only one test against measurement (Sakano et al., arXiv:1205.3005)."}, "notes": ["The bands, and so the gap, were made self-consistent with spin–orbit coupling, with no atom moved.", "The crystal has an inversion, which with time reversal keeps every level twofold, so no band's spins are split.", "Coordinates of k are in the reciprocal axes of the conventional cell.", "The remaining notes are on the crystal's structure and ground state.", "The gap in r²SCAN+rVV10 is typically 20 to 30% too narrow, by our tests."], "values": {"r²SCAN_gap_without_the_coupling_eV": 2.49, "r²SCAN_gap_with_the_coupling_eV": 2.46, "valence_top_at": "zone-boundary point k = (0, 0, 0.5)", "conduction_bottom_at": "zone-boundary point k = (0, 0, 0.5)", "valence_spin_splitting_meV": 0, "valence_spin_splitting_coefficient_α_eV_Å": 0, "conduction_spin_splitting_meV": 0, "conduction_spin_splitting_coefficient_α_eV_Å": 0}, "structure": {"cell": {"a": 3.866, "b": 8.739, "c": 9.343, "alpha": 77.65, "beta": 86.9, "gamma": 82.24}, "sites": [["N", "2i", 0.0608, 0.8333, 0.8277], ["H", "2i", 0.1381, 0.3499, 0.0294], ["H", "2i", 0.1403, 0.5176, 0.2108], ["H", "2i", 0.176, 0.6258, 0.3904], ["H", "2i", 0.2823, 0.8492, 0.4724], ["H", "2i", 0.2613, 1.003, 0.6696], ["Cd", "1a", 0, 0, 0], ["C", "2i", 0.0447, 0.3107, 0.141], ["C", "2i", 0.0653, 0.5687, 0.4943], ["C", "2i", 0.0467, 0.4035, 0.2435], ["C", "2i", 0.068, 0.6528, 0.6122], ["C", "2i", 0.1862, 0.8012, 0.5819], ["C", "2i", 0.1757, 0.8869, 0.6908], ["Br", "2i", 0.5285, 0.8109, 0.1658]], "relaxed_in": "r²SCAN+rVV10", "starting_structure": "a measured one from the Crystallography Open Database"}, "ground_state": {"method": "r²SCAN+rVV10", "program": "dft", "energy_above_hull_meV_per_atom": 191, "magnetic_order": "none"}, "notes_on_the_results": {"notes": ["Without the coupling, neither edge is a threefold level that lies clear of the other bands, so no split-off energy is given."]}, "run_times": {"this_property": ["r²SCAN single point (27 atoms, 36 k-points): 16 s on 4 vCPUs (AMD EPYC).", "r²SCAN single point (27 atoms, 144 k-points): 15 s on 16 vCPUs (AMD EPYC).", "r²SCAN single point with band energies, 2 runs (27 atoms, 36 k-points): 7 s (bands at 14 k-points) and 16 s (bands at 116 k-points) on 16 vCPUs (AMD EPYC).", "r²SCAN+SOC single point with band energies (27 atoms, 36 k-points, with a search for the band edges over many further k-points): 13 s on 16 vCPUs (AMD EPYC).", "Together these used 15 vCPU-minutes."]}}